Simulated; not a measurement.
{"material": "GaN with Lu on 33.3% of the cation sites, as a (0001) film at +1% biaxial strain", "series": ["GaN with 16 X on cation sites, in a cell of 48 formula units, as a film at +1% strain: the element X changes", "GaN with n Lu on cation sites, in a cell of 48 formula units, as a film at +1% strain: the number n changes", "GaN with 16 Lu on cation sites, in a cell of 48 formula units, as a film: the strain changes"], "method": "Plane-wave PAW DFT in our DFT code, with static nuclei, in a neutral periodic cell of 48 formula units, Ga32Lu16N48. Structures were searched with the learned potential PET-MAD, which also proposed the steps, and relaxed on r²SCAN+rVV10's forces at the k-point (¼, ¼, ¼). Values in r²SCAN, PBEsol and LDA are each relaxed again in that functional, on its own lattice, and HSE06's are single points on the r²SCAN+rVV10 structures. Energies, gaps and charges are taken on four k-points that include Γ, after a search for lower electronic states, which also tries spin in the main method, and in the others if the gap is narrow. A gap is between the last filled and the first empty level there, a defect's included. The smooth cutoff is centred at 570 eV, or 510 eV in HSE06. The film is a bulk cell with no surfaces, whose plane is held at this strain from the same composition's stress-free wurtzite phase (positive is tensile). Its height is free. The cations are in one fixed quasi-random arrangement. Coordinations are Hoppe's effective ones, with their weighted bond lengths. The dopants' and vacancies' sites aren't searched again in the reversed state, so it can differ in energy. Uniform reversal is a climbing elastic band on which the columns of atoms along c are held in step. The atoms are otherwise free. A barrier is its top over the starting state. That top wasn't tested for a second unstable direction, so a lower way may lie beside it. The polarisation is half the charge that a reversal moves along c, by Berry phases. Those phases, and the images' and the reversed state's energies, are at (¼, ¼, ¼). The steepest slope is the field along c at which the band's own path would run downhill throughout. Nothing is relaxed in a field, so it only estimates the intrinsic coercive field. Real films switch by nuclei and moving walls, at lower fields. The free path holds no atoms, and its barrier depends on the cell's size. It was searched with PET-MAD, on which its way between the saddles rests. The other methods have only the saddle that is highest in the main one.", "known_errors": ["The checks against measurements give mean differences, for r²SCAN+rVV10 unless another method is named. Our marks were set beforehand. A value's is in brackets, and changes between compositions or stresses have to be within 50% of their size, with 80% going the right way.", "The polarisation, against the remanent one of AlScN, AlBN, AlYN, AlGdN, GaScN and ZnMgO films: 7% off on 15 values (mark 10%); the changes are 37% off; 6 of 6 go the right way. This met our marks.", "The steepest slope of a uniform reversal's energy against its polarisation, in stress-free cells, against alloy films' coercive fields: 4.0 times as large on 9 values (mark 50%). This missed our marks. In clamped AlScN it's 6 times. Films switch by nuclei and moving walls.", "That slope's relative changes, against those of coercive fields: the changes are 39% off; 12 of 14 go the right way. This met our marks.", "Barriers have no measured values. Other dopants weren't checked, nor the effects of vacancies.", "VASP's r²SCAN+rVV10 differs by 1% on 6 barriers (of 228 meV per formula unit on average).", "In undoped crystals, on 24 barriers (of 409 meV per formula unit on average), the differences from the RPA are 3% for r²SCAN+rVV10, 4% for r²SCAN, 8% for PBEsol, 4% for LDA and 2% for HSE06.", "The free path is searched twice, the second time harder, and the lower sound one is kept. ", "Our DFT code warns that the Berry phases' mesh is coarse, but 2×2×4 k-points changed 7 polarisations by 0.2% at most.", "Another quasi-random arrangement of the dopants changed 12 uniform barriers by 4% on average, and 19 meV per formula unit at most."], "starting_state": {"r²SCAN+rVV10": {"a_A": 3.391, "c_A": 5.205, "c_over_a": 1.535, "mean_u": 0.3924, "least_and_most_buckling_of_a_column_A": [0.36, 0.67], "volume_per_cation_site_A3": 25.92, "by_element": {"Ga": {"coordination": 4.0, "bond_A": 1.976, "bader_charge_e": 1.62}, "Lu": {"coordination": 4.0, "bond_A": 2.178, "bader_charge_e": 1.95}, "N": {"coordination": 3.7, "bond_A": 2.02, "bader_charge_e": -1.73}}, "mean_stress_in_the_plane_GPa": 2.6}, "gap_eV": {"r²SCAN+rVV10": 2.27, "HSE06": 3.07}}, "uniform_reversal": {"by the layered hexagonal structure": {"motion": "Each buckled layer flattens, and buckles the other way.", "barrier_meV_per_formula_unit": {"r²SCAN+rVV10": 293.5, "r²SCAN": 296.8, "PBEsol": 275.5, "LDA": 286.3, "HSE06": 312.5}, "polarisation_uC_per_cm2": {"r²SCAN+rVV10": 106.1, "r²SCAN": 106.2, "PBEsol": 106.4, "LDA": 108.2}, "steepest_slope_as_a_field_there_and_back_MV_per_cm": {"r²SCAN+rVV10": [25.0, 25.0], "r²SCAN": [25.2, 25.2], "PBEsol": [23.3, 23.3], "LDA": [24.4, 24.4]}, "reversed_state's_energy_meV_per_formula_unit": {"r²SCAN+rVV10": 1.3, "r²SCAN": 1.4, "PBEsol": 1.3, "LDA": 1.4}, "r²SCAN+rVV10": {"anions'_mean_travel_against_the_cations_A": 1.12, "effective_charge_of_an_anion_over_that_travel_e": -3.06, "images": {"charge_switched_uC_per_cm2": [0.0, 6.0, 17.5, 35.3, 56.6, 80.5, 106.4, 131.7, 155.4, 176.8, 194.8, 206.2, 212.1], "energy_meV_per_formula_unit": [0.0, 10.6, 46.1, 112.6, 195.7, 265.4, 293.3, 266.5, 197.9, 114.7, 47.6, 12.0, 1.3], "largest_force_left_eV_per_A": 0.05}}, "top": {"r²SCAN+rVV10": {"a_A": 3.391, "c_A": 4.917, "c_over_a": 1.45, "mean_u": 0.5004, "least_and_most_buckling_of_a_column_A": [-0.01, 0.02], "volume_per_cation_site_A3": 24.49, "by_element": {"Ga": {"coordination": 3.2, "bond_A": 1.902, "bader_charge_e": 1.65}, "Lu": {"coordination": 4.3, "bond_A": 2.162, "bader_charge_e": 1.94}, "N": {"coordination": 3.1, "bond_A": 1.956, "bader_charge_e": -1.75}}, "mean_stress_in_the_plane_GPa": -12.6}, "gap_eV": {"r²SCAN+rVV10": 1.78, "HSE06": 2.58}}}}, "lowest_free_path_found": {"search": "PET-MAD relaxed 10 paths, towards 1 reversed state. The one that was kept, by its r²SCAN+rVV10 top, began as the route by the layered hexagonal structure, taken by single columns. It has 16 high summits in PET-MAD, of which r²SCAN+rVV10 refined 1.", "barrier_meV_per_formula_unit": {"r²SCAN+rVV10": 70.8, "r²SCAN": 66.1, "PBEsol": 66.7, "LDA": 71.8, "HSE06": 61.7}, "r²SCAN+rVV10": {"barrier_eV_per_cell": 3.4, "barrier_over_the_lowest_uniform_one": 0.24, "columns_at_the_top": {"under a fifth of the way": 9, "on their way": 1, "over four fifths of the way": 14}}, "top": {"r²SCAN+rVV10": {"a_A": 3.391, "c_A": 5.273, "c_over_a": 1.555, "mean_u": 0.522, "least_and_most_buckling_of_a_column_A": [-0.7, 0.66], "volume_per_cation_site_A3": 26.26, "by_element": {"Ga": {"coordination": 3.9, "bond_A": 1.964, "bader_charge_e": 1.63}, "Lu": {"coordination": 4.1, "bond_A": 2.187, "bader_charge_e": 1.96}, "N": {"coordination": 3.7, "bond_A": 2.011, "bader_charge_e": -1.74}}, "mean_stress_in_the_plane_GPa": 1.4}, "gap_eV": {"r²SCAN+rVV10": 2.0, "HSE06": 2.79}}}, "changes": {"from": "GaN with Lu on 33.3% of the cation sites, as a (0001) film at 0% biaxial strain", "the barrier to uniform reversal by the layered hexagonal structure, in meV per formula unit": {"r²SCAN+rVV10": -48.8, "r²SCAN": -45.3, "PBEsol": -48.0, "LDA": -51.7, "HSE06": -46.0, "methods_agree_on_the_sign": "yes"}, "the barrier on the lowest free path found, in meV per formula unit": {"r²SCAN+rVV10": -3.2, "r²SCAN": -2.7, "PBEsol": -3.1, "LDA": -3.5, "HSE06": -1.7, "methods_agree_on_the_sign": "too close to tell"}, "the polarisation that reverses by the layered hexagonal structure, in μC/cm²": {"r²SCAN+rVV10": -5.4, "r²SCAN": -5.2, "PBEsol": -5.3, "LDA": -5.6, "methods_agree_on_the_sign": "yes"}}, "r²SCAN+rVV10_structure_at_the_top_by_the_layered_hexagonal_structure": {"cell_A": [[10.174, 0.0, 0.0], [0.0, 11.748, 0.0], [0.0, 0.0, 9.835]], "fractional_positions": {"Ga": "0.0013 0.0245 0.9674; 0.1613 0.2531 0.9645; 0.9992 0.1587 0.2421; 0.9901 0.0043 0.4771; 0.1570 0.2508 0.4795; 0.9890 0.1730 0.7032; 0.1531 0.4183 0.7132; 0.9979 0.6790 0.2142; 0.1598 0.9256 0.2297; 0.9861 0.5000 0.4685; 0.9934 0.6694 0.7243; 0.1594 0.9239 0.7157; 0.3306 0.1638 0.2221; 0.4987 0.3999 0.2344; 0.5099 0.2437 0.4832; 0.3360 0.4941 0.9730; 0.5043 0.7335 0.9679; 0.5063 0.9193 0.2241; 0.5116 0.7492 0.4784; 0.5098 0.9113 0.7206; 0.8370 0.2517 0.9795; 0.6691 0.1582 0.2227; 0.6747 0.9962 0.4772; 0.8267 0.2465 0.4678; 0.6769 0.1635 0.7301; 0.8360 0.4160 0.7179; 0.6622 0.4970 0.9809; 0.8389 0.9244 0.2174; 0.6724 0.4981 0.4706; 0.8293 0.7531 0.4744; 0.6818 0.6696 0.7200; 0.8401 0.9229 0.7263", "Lu": "0.1603 0.4076 0.2254; 0.9973 0.4963 0.9659; 0.1661 0.7615 0.9708; 0.1542 0.7536 0.4723; 0.3352 0.9972 0.9755; 0.5025 0.2521 0.9795; 0.3410 0.0023 0.4695; 0.3261 0.1702 0.7224; 0.5137 0.4174 0.7217; 0.3375 0.6644 0.2230; 0.3342 0.4883 0.4746; 0.3367 0.6681 0.7221; 0.6685 0.9981 0.9694; 0.8285 0.4097 0.2278; 0.8297 0.7592 0.9673; 0.6702 0.6663 0.2291", "N": "0.9975 0.0019 0.2319; 0.1646 0.2273 0.2368; 0.9924 0.1671 0.4780; 0.1407 0.4128 0.4586; 0.9997 0.0098 0.7132; 0.1425 0.2605 0.7083; 0.9992 0.1827 0.9680; 0.1810 0.4106 0.9826; 0.9939 0.5214 0.2092; 0.1582 0.7621 0.2235; 0.9778 0.6583 0.4852; 0.1519 0.9318 0.4672; 0.9956 0.5022 0.7278; 0.1531 0.7606 0.7194; 0.9996 0.6697 0.9547; 0.1486 0.9370 0.9785; 0.3383 0.9999 0.2256; 0.4986 0.2380 0.2200; 0.3345 0.1851 0.4867; 0.5215 0.4035 0.4903; 0.3358 0.9850 0.7206; 0.5179 0.2384 0.7401; 0.3167 0.1736 0.9583; 0.4998 0.4280 0.9627; 0.3451 0.4832 0.2415; 0.5019 0.7650 0.2315; 0.3450 0.6724 0.4742; 0.5212 0.9096 0.4839; 0.3178 0.4880 0.7065; 0.5232 0.7492 0.7151; 0.3408 0.6545 0.9711; 0.5012 0.8891 0.9616; 0.6692 0.9963 0.2188; 0.8345 0.2300 0.2395; 0.6662 0.1579 0.4656; 0.8313 0.4118 0.4653; 0.6727 0.0013 0.7284; 0.8283 0.2540 0.7081; 0.6848 0.1721 0.9873; 0.8152 0.4091 0.9812; 0.6468 0.4870 0.2354; 0.8450 0.7660 0.2148; 0.6725 0.6638 0.4642; 0.8343 0.9151 0.4813; 0.6909 0.5124 0.7155; 0.8354 0.7589 0.7278; 0.6605 0.6538 0.9843; 0.8548 0.9354 0.9631"}}, "run_times": ["one route's r²SCAN+rVV10 relaxations and elastic bands in our DFT code, with starts and steps from PET-MAD (96 atoms): 1,034 s on 8 vCPUs (Intel Xeon 6975P-C).", "a search for paths with PET-MAD, and its r²SCAN+rVV10 saddles in our DFT code, 2 runs (96 atoms): 2,681 to 6,945 s each on 16 vCPUs (AMD EPYC 9755).", "r²SCAN+rVV10 single points in our DFT code, with a search for lower electronic states and Bader charges (96 atoms): 564 s on 8 vCPUs (AMD EPYC 9755).", "the phases, bands and saddle relaxed again in r²SCAN, in our DFT code, with steps from PET-MAD (96 atoms): 1,232 s on 8 vCPUs (AMD EPYC 9755).", "r²SCAN single points in our DFT code, with a search for lower electronic states (96 atoms): 126 s on 8 vCPUs (AMD EPYC 9755).", "the phases, bands and saddle relaxed again in PBEsol, in our DFT code, with steps from PET-MAD (96 atoms): 698 s on 8 vCPUs (AMD EPYC 9755).", "PBEsol single points in our DFT code, with a search for lower electronic states (96 atoms): 155 s on 8 vCPUs (AMD EPYC 9755).", "the phases, bands and saddle relaxed again in LDA, in our DFT code, with steps from PET-MAD (96 atoms): 766 s on 8 vCPUs (AMD EPYC 9755).", "LDA single points in our DFT code, with a search for lower electronic states (96 atoms): 104 s on 8 vCPUs (AMD EPYC 9755).", "HSE06 single points in our DFT code, with a search for lower electronic states (96 atoms): 39 s on one H100.", "r²SCAN+rVV10 single points in our DFT code, with a search for lower electronic states and Berry phases (96 atoms): 351 s on 8 vCPUs (AMD EPYC 9755).", "r²SCAN single points in our DFT code, with a search for lower electronic states and Berry phases (96 atoms): 288 s on 8 vCPUs (AMD EPYC 9755).", "PBEsol single points in our DFT code, with a search for lower electronic states and Berry phases (96 atoms): 189 s on 8 vCPUs (AMD EPYC 9755).", "LDA single points in our DFT code, with a search for lower electronic states and Berry phases (96 atoms): 209 s on 8 vCPUs (AMD EPYC 9755)."]}